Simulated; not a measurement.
{"formula": "Zr3In3Al2", "space_group": "P-62m", "property": "optical response and colour of a metal", "method": {"name": "r²SCAN", "program": "dft", "known_error": "In our tests on 21 metals, its reflectance near 633 nm missed the measured one by 4 percentage points in the median, but by 19 to 28 in copper, TiN and AuAl₂, and in an earlier test by 38 in VN."}, "notes": ["The spectrum is that of independent particles, without local fields or spin–orbit coupling. The free electrons' damping isn't calculated, but taken as 0.1 eV. The transitions between bands are smeared by 0.1 eV, and their lifetimes, which would smooth peaks and dips, are left out.", "A reflectance is a flat surface's at normal incidence, and the colour is that of its mirror reflection in daylight. They and ε are means over polarisations. The film is free-standing and has that mean ε, and the sunlight is AM1.5G. The sphere is far smaller than the wavelength, and a value for a range is a mean over photon energy. The dip is the lowest clear local minimum from 390 to 750 nm, and its place is only rough.", "The lowest plasmon is taken as the first energy at which ε₁ rises through zero with an ε₂ under 2, or under 5 if that zero is sharp. The strongest peak of energy loss can lie far higher. Over 8 eV ε₁ often grazes zero, so the plasmon can be many eV wide, and another zero could have counted. Its energy hasn't been tested against measurement."], "structure": {"cell": {"a": 7.618, "c": 3.337}, "sites": [["Zr", "3f", 0.3999, 0, 0], ["In", "3g", 0.7588, 0, 0.5], ["Al", "2d", "1/3", "2/3", 0.5]], "relaxed_in": "r²SCAN", "starting_structure": "a calculated one from the Alexandria database"}, "values": {"unscreened_plasma_energy_of_free_electrons_eV": 2.83, "least_unscreened_plasma_energy_over_polarisations_eV": 1.39, "polarisation_of_plasmon_and_onset": "along c", "lowest_plasmon_eV": 14.61, "interband_onset_eV": null, "reflectance_percent": {"450 nm": 46, "550 nm": 51, "633 nm": 50, "650 nm": 50}, "permittivity_at_633_nm": {"ε1": 7.8, "ε2": 20}, "dip_in_reflectance": {"wavelength_nm": 430, "reflectance_percent": 45}, "interband_ε2": {"0.5 eV": 35, "0.75 eV": 29, "1 eV": 35, "1.25 eV": 27, "1.5 eV": 24, "2 eV": 20, "3 eV": 17, "5 eV": 10}, "colour_CIELAB": {"L*": 77, "a*": -3, "b*": 4, "C*": 5}, "sunlight_absorbed_by_an_opaque_piece_percent": 47, "daylight_through_a_10_nm_film_percent": 21, "width_of_hyperbolic_range_eV": 0.0, "absorption_of_a_small_sphere_in_water_um2_per_um3": {"400 to 700 nm": 12, "700 to 1350 nm": 4.4}, "mean_interband_ε2_from_800_to_2500_nm": 30}, "ground_state": {"method": "r²SCAN", "program": "dft", "energy_above_hull_meV_per_atom": 94, "magnetic_order": "none"}, "notes_on_the_results": {"notes": ["The free electrons' plasma energy is 2.83 eV (1.4 across c and 4.5 along c). The plasmon is given for light polarised along c, where the crystal conducts best. That polarisation's ε₁ first rises through zero at 0.71 eV, but with an ε₂ of 36 that is too damped to count as a plasmon. The lowest zero that is sharp, or has little loss, is the plasmon at 14.61 eV.", "Up to 8 eV, the mean ε₂ of the transitions between bands has a local peak of 20 at 3.2 eV. For light polarised along c, the ε₂ of the transitions between bands is already over 1 at 0.3 eV, the lowest energy that is looked at, so no onset is given. A clear window, in which it stays under 1 just above the plasmon, is looked for only where the plasmon lies under 5 eV.", "The absorption of a small sphere of it in water has no strong, clear peak between 0.5 and 5 eV, but rises to 55 μm² per μm³ by 5 eV. The sphere's plasmon needs ε₁ near −3.5 and a small ε₂.", "From 0.93 eV to 1.90 eV, ε₁ is negative for one polarisation and positive for another, and that is the widest of several such stretches. But to count as hyperbolic it has to be larger in size than ε₂ in both, and no such range is 0.05 eV wide. Within that stretch it comes nearest at 1.04 eV, where ε is 13 + 27i across c and −9.8 + 42i along c."]}, "run_times": {"this_property": ["r²SCAN single point with independent-particle optics (8 atoms, 468 k-points, 107 bands, k·p interpolation between the k-points): 38 s on 4 vCPUs (AMD EPYC)."]}}